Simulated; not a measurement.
{"formula": "SrZn2Bi2", "space_group": "Fmmm", "property": "relaxed structure and formation energy", "method": {"name": "r²SCAN+rVV10", "program": "dft"}, "notes": ["A learned potential took the relaxation's first steps, and DFT finished it. No distortion of lower symmetry was looked for, except any that an order of spins or orbitals brings, so the crystal may be unstable against one.", "The hull is built from a list of measured and predicted phases of these elements, in the same method. Most of those were relaxed by a learned potential and then loosely by DFT, which in a few left the potential's cell as it was.", "Without spin–orbit coupling, which lowers free atoms of Tl, Pb, Bi and Po, the cohesive energy is too high.", "The states at the Fermi level are averaged over about 0.1 eV.", "The formation energy is relative to fcc Sr (ferromagnetic in r²SCAN+rVV10, unlike the real metal; the moments lower that metal by about 8 meV per Sr atom), hcp Zn and rhombohedral Bi."], "values": {"formation_energy_eV_per_atom": -0.344, "energy_above_hull_meV_per_atom": 118, "cohesive_energy_eV_per_atom": 2.42, "band_gap_eV": 0.0, "states_at_fermi_level_per_eV_per_atom": 0.25, "unenhanced_sommerfeld_coefficient_mJ_per_K2_per_mol_of_atoms": 0.58, "density_g_per_cm3": 7.87, "volume_Å3_per_atom": 26.84, "magnetic_order": "none", "formation_energy_with_spin_orbit_eV_per_atom": -0.322, "band_gap_with_spin_orbit_eV": 0.0, "states_at_fermi_level_with_spin_orbit_per_eV_per_atom": 0.23, "dimensions_of_bonding": 3, "is_polar": false, "nearest_neighbours_Å": {"Zn–Zn": 2.37, "Zn–Bi": 2.91, "Sr–Bi": 3.67}, "neighbours": {"Sr": "8 Bi at 3.67 Å and 8 Zn (4 at 3.72 and 4 at 3.75 Å)", "Zn": "1 Zn at 2.37 Å, 4 Bi at 2.91 Å and 4 Sr (2 at 3.72 and 2 at 3.75 Å)", "Bi": "4 Zn at 2.91 Å, 4 Bi (2 at 3.52 and 2 at 3.55 Å) and 4 Sr at 3.67 Å [distorted cuboctahedron]"}, "lowest_mixture_of_other_formulas": [{"formula": "SrBi2", "space_group": "P2_1/m", "share_of_atoms": 0.506, "formation_energy_eV_per_atom": -0.726, "structure_is_by_analogy": true}, {"formula": "Sr4Zn51", "space_group": "R-3", "share_of_atoms": 0.431, "formation_energy_eV_per_atom": -0.218, "structure_is_from": "the Materials Project"}, {"formula": "Bi", "share_of_atoms": 0.063}], "energy_above_that_mixture_meV_per_atom": 118}, "structure": {"cell": {"a": 7.045, "b": 7.109, "c": 10.717}, "sites": [["Sr", "4a", 0, 0, 0], ["Zn", "8i", 0, 0, 0.3892], ["Bi", "8f", 0.25, 0.25, 0.25]], "relaxed_in": "r²SCAN+rVV10", "before_relaxation": {"source": "a calculated one from the Alexandria database", "space_group": "Fmmm", "cell": {"a": 6.682, "b": 8.129, "c": 10.504}, "sites": [["Sr", "4a", 0, 0, 0], ["Zn", "8i", 0, 0, 0.3839], ["Bi", "8f", 0.25, 0.25, 0.25]]}}, "notes_on_the_results": {"notes": ["The values with spin–orbit coupling rest on a further run, with no atom moved. All the others leave it out. In our tests on four compounds of Pb, formation energies lay 0.12 eV per atom below measured enthalpies on average without the coupling, and 0.03 below with it. The coupling's change in the states at the Fermi level is only rough, above all near a band's edge, since its tetrahedra aren't corrected for the bands' curvature.", "The crystal's structure is within 0.1 Å of space group I4/mmm.", "Another structure of this formula, one built by analogy with a form of SrZn₂Sb₂, in space group P-3m1, lies 61 meV per atom below the crystal. That structure has a formation energy of −0.404 eV per atom and 28.7 Å³ per atom, and is listed with 5 atoms in its primitive cell. On its own mesh of k-points, that structure's gap is zero in r²SCAN+rVV10.", "No lower state came from starting with parallel spins."], "on_the_method": {"known_error": "On compounds with a large volume per atom in our tests, it missed measured formation enthalpies by 0.06 eV per atom and volumes by 1.7% on average. Its competing phases and elements may have used any of our builds. Put on one zero, their energies agreed within 0.13 meV per atom in nine of ten, but about one magnetic run in fifty ended in another state."}}, "run_times": {"relaxation_and_ground_state": ["The learned potential PET-MAD, first guess at the structure, which DFT may not use (5 atoms): 10 s on 4 vCPUs (Intel Xeon).", "r²SCAN+rVV10 single point, 5 runs (5 atoms): from 9 s (245 k-points, light settings) to 25 s (75 k-points, spin-polarised) on 4 vCPUs (Intel Xeon), summing to 85 s.", "r²SCAN+rVV10 relaxation, 2 runs (5 atoms): 6 s (288 k-points, 6 steps) and 25 s (720 k-points, 10 steps) on 16 vCPUs (Intel Xeon).", "r²SCAN+rVV10 single point with band energies (5 atoms, 360 k-points, bands at 266 k-points): 9 s on 16 vCPUs (Intel Xeon).", "r²SCAN+rVV10 single point with density of states (5 atoms, 128 k-points, 1,024-point k-mesh for the density of states): 17 s on 4 vCPUs (Intel Xeon).", "r²SCAN+rVV10+SOC single point with density of states (5 atoms, 128 k-points, 1,024-point k-mesh for the density of states): 24 s on 16 vCPUs (Intel Xeon).", "Together these used 25 vCPU-minutes."]}}